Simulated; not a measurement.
{"formula": "GaAlSb2", "space_group": "P-4m2", "property": "a dopant's or impurity's charge states, levels and formation energy", "of": {"defect": "interstitial Cl"}, "series": ["Guests between the atoms in GaAlSb2 (P-4m2)", "Cl between the atoms in different crystals"], "results": {"r²SCAN+rVV10": {"method": {"name": "r²SCAN+rVV10 supercell at one k-point, searched from several starting structures in PBEsol, corrected for its size, and set against HSE06's band edges, with the energies of the states that are stable or nearly so from a larger supercell of 96 atoms at four k-points", "program": "VASP 6.6.1 for the supercells and the alignment of the band edges, and our DFT code for the host's permittivities, gap in HSE06 and competing phases, with our own scripts for the search, the relaxations and the size correction", "known_error": "As it's run here, against 10 measured levels of interstitials (all in Si or Ge), this method was 0.08 eV off on average, or 7% of the gap (18% at worst), where guessing mid-gap is 27% off. Any that it didn't find in the gap (2) count as at its edge. That passed our mark. The tests of the method as it's run here weren't blind: the calculation, and our rules for which values count, were refined after results on those cases had been seen, though nothing was fitted to them. Formation energies were checked only for 8 interstitial 3d metals in Si, and were 0.43 eV (16%) from measured ones on average, and mostly too low.", "formation_energies": "They are VASP's, all lowered by 0.01 eV, which is our DFT code's difference from it on single points at a charge of −1, each with its own elements. That is because VASP's PAW files here are lighter."}, "values": {"host_band_gap_in_HSE06_eV": 1.09, "stable_charges": [1, -1], "transition_levels": [{"charges": "+1/-1", "above_valence_band_eV": 0.46, "below_conduction_band_eV": 0.63}], "formation_energy_with_fermi_level_at_valence_band_top_eV": {"+1": 2.32, "0": 3.06, "-1": 3.23}, "formation_energy_with_fermi_level_in_mid_gap_eV": 2.69, "growth_for_these_energies": {"favours_the_defect": "most", "chemical_potentials_from_elements_at_0_K_eV": {"Cl": -2.31}, "in_equilibrium_with": ["elemental Sb", "solid AlSb from the Materials Project", "solid AlCl₃ from the Materials Project"]}}, "bader_charges": {"method": "Bader's partition of r²SCAN+rVV10's density in our DFT code, on VASP's structures and spins, in units of e. They are usually much smaller than formal charges.", "by_the_cell's_charge": {"+1": {"guest": -0.8, "nearest_neighbours": [{"element": "Al", "count": 1, "mean_charge": 1.94, "in_the_perfect_crystal": 1.84}, {"element": "Sb", "count": 1, "mean_charge": -0.32, "in_the_perfect_crystal": -1.13}]}, "−1": {"guest": -0.97, "nearest_neighbours": [{"element": "Ga", "count": 2, "mean_charge": 0.45, "in_the_perfect_crystal": 0.4}, {"element": "Al", "count": 2, "mean_charge": 1.91, "in_the_perfect_crystal": 1.84}]}}}, "second_code": {"method": "Our DFT code repeated the stable states in r²SCAN+rVV10 as single points on VASP's structures and spins, with its own PAW files and its own energies of the elements. It then searched each for a lower electronic state, with the spin free and the atoms held. The structures, the band edges, any change in a larger supercell and any hydrogen-like estimate are taken from the first calculation, so those aren't checked.", "levels_above_valence_band": {"(+1/−1)": {"VASP_eV": 0.46, "dft_eV": 0.47, "difference_as_percent_of_the_gap": 1.2}}, "formation_energy_from_the_elements_in_mid_gap": {"VASP_eV": 0.38, "dft_eV": 0.38, "difference_as_percent": -1.8}, "search_by_charge": {"+1": "It found no state more than 0.05 eV lower.", "−1": "It found no state more than 0.05 eV lower."}}}, "HSE06": {"method": {"name": "HSE06 supercell at one k-point, with the atoms relaxed from where r²SCAN+rVV10 left them after a search in PBEsol, and corrected for its size, with r²SCAN+rVV10's changes of energy in a larger supercell of 96 atoms at four k-points", "program": "Our DFT code, after the semilocal runs in VASP 6.6.1, with our own scripts for the search, the relaxations and the size correction", "known_error": "As it's run here, against 9 measured levels of interstitials (all in Si or Ge), this method was 0.13 eV off on average, or 12% of the gap (28% at worst), where guessing mid-gap is 26% off. Any that it didn't find in the gap (2) count as at its edge. That missed our pass mark, since it lacked over a fifth of the levels. It gave no value for 1 more. The tests of the method as it's run here weren't blind: the calculation, and our rules for which values count, were refined after results on those cases had been seen, though nothing was fitted to them."}, "values": {"host_band_gap_eV": 1.09, "stable_charges": [1, -1], "transition_levels": [{"charges": "+1/-1", "above_valence_band_eV": 0.41, "below_conduction_band_eV": 0.68}]}}, "DD-RSH-CAM": {"method": {"name": "DD-RSH-CAM supercell at one k-point, with the atoms relaxed from where r²SCAN+rVV10 left them after a search in PBEsol, and corrected for its size, with r²SCAN+rVV10's changes of energy in a larger supercell of 96 atoms at four k-points", "program": "Our DFT code, after the semilocal runs in VASP 6.6.1, with our own scripts for the search, the relaxations and the size correction", "known_error": "As it's run here, against 9 measured levels of interstitials (all in Si or Ge), this method was 0.23 eV off on average, or 20% of the gap (54% at worst), and mostly too high, where guessing mid-gap is 26% off. Any that it didn't find in the gap (2) count as at its edge. That missed our pass mark, since it lacked over a fifth of the levels. It gave no value for 1 more. The tests of the method as it's run here weren't blind: the calculation, and our rules for which values count, were refined after results on those cases had been seen, though nothing was fitted to them."}, "values": {"host_band_gap_eV": 1.16, "stable_charges": [1, -1], "transition_levels": [{"charges": "+1/-1", "above_valence_band_eV": 0.41, "below_conduction_band_eV": 0.75}]}}}, "agreement": "The functionals r²SCAN+rVV10, HSE06 and DD-RSH-CAM agree that this defect can turn positive (a donor level) or negative (an acceptor level), and that it is stable at a charge of +1 and −1. A level counts here however deep it is, and needn't dope the crystal. The one level that can be compared is (+1/−1): r²SCAN+rVV10, HSE06 and DD-RSH-CAM put it 42%, 38% and 35% of the way up their gaps, and differ by 7% of the gap. These results aren't independent: the hybrids start from r²SCAN+rVV10's structures and spins, or from each other's, and try no other charge, and r²SCAN+rVV10 takes HSE06's band edges.", "formation_energy_from_the_elements_in_mid_gap": {"about": "The guest comes from its element at 0 K, and any atom that it replaces returns to its own, so no compound limits their chemical potentials. The Fermi level is in the middle of HSE06's gap, and each method has its own lowest charge there. The elements have r²SCAN's structures and magnetic orders in each method, but for weak moments and moves worth under 0.05 eV, and any change that r²SCAN found in a larger supercell is added in each. Unless it's noted otherwise, the r²SCAN and rev-vdW-DF2 values are VASP's, shifted by our DFT code's difference from it on single points in r²SCAN. The HSE06 value comes from the same code and supercells as its levels, with no dispersion forces. The rev-vdW-DF2 value comes from single points in VASP on r²SCAN's structures and spins, at each charge within 0.5 eV of the lowest in r²SCAN. HSE06's and rev-vdW-DF2's formation energies haven't been checked against measurements.", "r²SCAN+rVV10": {"program": "VASP, shifted towards our DFT code", "charge": -1, "energy_eV": 0.38}, "HSE06": {"program": "our DFT code", "charge": -1, "energy_eV": 0.69, "by_charge_with_fermi_level_at_valence_band_top_eV": {"+1": 0.41, "−1": 1.24}}, "rev-vdW-DF2": {"program": "VASP, shifted towards our DFT code", "charge": -1, "energy_eV": 0.28}, "agreement": {"on_the_sign": "they agree", "spread_eV": 0.41, "spread_as_percent_of_the_mean_size": 91}}, "explaining_quantities": {"about": "These are for the first supercell, and the charges that came out stable, except those whose energy is only an estimate. Each functional relaxes from the last one's structure, and stops once it's predicted to gain under 8 meV more (16 in r²SCAN, after its first step), so distances may be a few hundredths of an Å off its own minimum, or still the last one's. One k-point can split bonds that should be equal, by as much as 6% for a soft centre in a narrow gap, and so a splitting of that size doesn't show a real distortion. A guest's move off its site may be false too. Orbitals are Kohn–Sham ones at the supercell's one k-point, which misses the band edges, and count from that functional's own valence-band top with no correction for the cell's charge, so they aren't transition levels. The nearest atoms needn't all be bonded.", "host_band_edges_on_r²SCAN+rVV10's_structure_with_the_mean_potentials_aligned": {"r²SCAN+rVV10": {"valence_band_top_eV": 0.0, "conduction_band_bottom_eV": 0.73}, "HSE06": {"valence_band_top_eV": -0.23, "conduction_band_bottom_eV": 0.86}}, "host_static_permittivity_in_r²SCAN_principal_values": [13.6, 13.6, 13.6], "r²SCAN+rVV10": {"moments_and_shares": "within VASP's atomic spheres", "by_charge": {"+1": {"no_atom_moved_in_this_functional": true, "nearest_atoms_Å": {"Al": [2.23], "Sb": [2.55, 3.03], "Ga": [3.31]}, "largest_move_of_a_host_atom_Å": 0.92, "the_cell's_moment_μB": 0, "highest_filled_orbital": {"eV": -0.31, "percent_on_the_guest": 1}, "lowest_empty_orbital": {"eV": 1.11, "percent_on_the_guest": 11}}, "-1": {"no_atom_moved_in_this_functional": true, "nearest_atoms_Å": {"Al": [2.4, 2.4], "Ga": [2.8, 2.83]}, "largest_move_of_a_host_atom_Å": 0.24, "the_cell's_moment_μB": 0, "highest_filled_orbital": {"eV": -0.11, "percent_on_the_guest": 0}, "lowest_empty_orbital": {"eV": 1.44, "percent_on_the_guest": 0}}}}, "HSE06": {"moments_and_shares": "Hirshfeld's and Voronoi's, in our DFT code", "by_charge": {"+1": {"nearest_atoms_Å": {"Al": [2.23], "Sb": [2.52, 3.05], "Ga": [3.29]}, "largest_move_of_a_host_atom_Å": 0.92, "the_cell's_moment_μB": 0, "highest_filled_orbital": {"eV": -0.34, "percent_on_the_guest": 1}, "lowest_empty_orbital": {"eV": 1.47, "percent_on_the_guest": 6}}, "-1": {"nearest_atoms_Å": {"Al": [2.4, 2.4], "Ga": [2.81, 2.83]}, "largest_move_of_a_host_atom_Å": 0.24, "the_cell's_moment_μB": 0, "highest_filled_orbital": {"eV": -0.14, "percent_on_the_guest": 1}, "lowest_empty_orbital": {"eV": 1.82, "percent_on_the_guest": 1}}}}, "DD-RSH-CAM": {"moments_and_shares": "Hirshfeld's and Voronoi's, in our DFT code", "by_charge": {"+1": {"nearest_atoms_Å": {"Al": [2.22], "Sb": [2.52, 3.05], "Ga": [3.29]}, "largest_move_of_a_host_atom_Å": 0.92, "the_cell's_moment_μB": 0, "highest_filled_orbital": {"eV": -0.33, "percent_on_the_guest": 1}, "lowest_empty_orbital": {"eV": 1.5, "percent_on_the_guest": 6}}, "-1": {"nearest_atoms_Å": {"Al": [2.4, 2.4], "Ga": [2.8, 2.82]}, "largest_move_of_a_host_atom_Å": 0.25, "the_cell's_moment_μB": 0, "highest_filled_orbital": {"eV": -0.13, "percent_on_the_guest": 1}, "lowest_empty_orbital": {"eV": 1.82, "percent_on_the_guest": 1}}}}}, "structure": {"host": {"relaxed_in": "r²SCAN+rVV10", "relaxed_by": "our DFT code", "cell": {"a": 4.338, "c": 6.129}, "sites": [["Ga", "1a", 0, 0, 0], ["Al", "1c", 0.5, 0.5, 0.5], ["Sb", "2g", 0, 0.5, 0.2487]], "starting_structure": "an ordered model of a disordered alloy, made by putting other elements into a structure from the Materials Project or the Crystallography Open Database and relaxing it with the learned potential PET-OMat"}, "defect_in_r²SCAN+rVV10": {"supercell_vectors_Å": [[-4.338, -8.677, -6.129], [4.338, -8.677, 6.129], [-8.677, 4.338, 6.129]], "the_16_nearest_atoms_from_the_guest_by_charge_Å": {"+1": [["Al", -0.08, 1.1, -1.94], ["Sb", -0.11, -2.53, 0.29], ["Sb", -0.09, 3.03, -0.11], ["Ga", 2.19, -1.93, 1.55], ["Ga", -2.39, -1.92, 1.56], ["Sb", 2.06, 0.42, 2.86], ["Ga", 2.07, 2.61, 1.36], ["Sb", -2.21, 0.4, 2.87], ["Ga", -2.25, 2.62, 1.4], ["Sb", 2.12, 0.51, -3.26], ["Sb", -2.29, 0.46, -3.2], ["Al", -0.08, -3.94, -1.9], ["Al", -0.07, 0.48, 4.45], ["Al", 4.22, 0.48, -1.63], ["Sb", 4.22, -1.73, -0.14], ["Al", -4.42, 0.49, -1.61]], "-1": [["Al", 0.0, 2.03, 1.29], ["Al", 0.0, -2.02, 1.31], ["Ga", 2.21, 0.0, -1.72], ["Ga", -2.23, 0.0, -1.74], ["Sb", 0.02, 0.02, 3.11], ["Sb", -2.23, -2.24, -0.23], ["Sb", -2.24, 2.25, -0.24], ["Sb", 2.26, -2.24, -0.2], ["Sb", 2.26, 2.24, -0.2], ["Sb", -0.01, -0.02, -3.28], ["Ga", -2.19, 0.01, 4.51], ["Ga", 2.21, 0.03, 4.52], ["Al", -4.34, -2.2, 1.33], ["Al", -4.35, 2.19, 1.33], ["Al", 4.37, -2.17, 1.39], ["Al", 4.38, 2.2, 1.36]]}}}, "notes": {"on all the methods": ["Charges from +1 to −1 were calculated, in a supercell of 48 atoms whose images lie 11.5 Å apart. There, at one mean-value k-point, away from Γ, VASP relaxed 98 defect structures with PBEsol, and then, with r²SCAN+rVV10, the best at each charge that the defect held. A relaxation stops, often at its first step in the second functional, once it is predicted to gain under 4 meV more in the first or 8 meV in the second (16 after its first step), and that gain is counted. One that runs out of steps may have up to 50 meV left. The size correction (after Kumagai and Oba) uses a static permittivity of 13.6. Of the structures in PBEsol, 72 began from random places, at charges of +1, 0 and −1, and twelve of these came to no usable end. An earlier best structure at each such charge was also relaxed further in PBEsol, towards a tolerance of 0.2 meV. Where PBEsol left other forms near the best there, the lowest few were relaxed in r²SCAN+rVV10 too. Last, three in PBEsol began from the best structure of a nearby charge. That stage, with its finds carried to nearby charges, lowered the first supercell's own state by 0.14 eV at 0. Since the first supercell's size can decide between close structures, three more of them, at a charge of +1, were relaxed in r²SCAN+rVV10 in a larger one too. No clearly lower state came of that.", "Only its likeliest places and some random ones were calculated, so a lower one may have been missed.", "A guest that takes a host atom's site, and leaves that atom between the others, can count as this defect too, but the search often misses such forms. The values aren't compared with those of the two as separate defects, which may cost less.", "Only the nearest neighbours are listed, so longer bonds may be left out.", "Every value leaves out spin–orbit coupling, which in r²SCAN+rVV10 narrows the host's gap by 0.21 eV (28%).", "The host was relaxed with its symmetry kept. On a coarser k-mesh that both codes took, VASP's gap with the supercell's PAW files differs from our DFT code's in HSE06 by +0.032 eV (+2.9%), and in DD-RSH-CAM by +0.132 eV (+11.2%). The conduction-band bottom is set by our DFT code's gap, so depths below it from VASP's cells would change by as much against VASP's own.", "DD-RSH-CAM's share of exact exchange comes from the electronic permittivity in r²SCAN, and wasn't made self-consistent. Fitted to the screening in the random-phase approximation on r²SCAN's bands, its inverse range is 1.15 Å⁻¹.", "The search can still miss a lower structure. In 91 settled defects of a random sample, twelve further random starting structures at each charge that they held lowered the least energy at some Fermi level by over 0.1 eV in 11, in r²SCAN's first supercell. The median of those falls was 0.4 eV (17% of the gap), and the largest 1.9 eV. Counting unstable charges too, 27 of 424 states fell by over 0.1 eV. This record's search had one more round than was tested there, and how often that still misses a structure wasn't measured.", "At a charge of 0, the search's last stage replaced its earlier state, for a gain of under 0.5 eV. That earlier state could still be the lower in a larger supercell or a hybrid.", "To scale any error here, 0.1 eV is 9.1% of this crystal's gap in HSE06. The tests and other runs of ours that the methods' notes cite mostly used earlier builds of the programs."], "on r²SCAN+rVV10": ["Aligned by the mean electrostatic potential, HSE06's valence-band top lies 0.23 eV below r²SCAN+rVV10's, and its conduction-band bottom 0.13 eV above r²SCAN+rVV10's, whose gap is 0.73 eV with the supercell's settings. Unless it is said below, a deep level stays put while those edges move, so its depth changes by that edge's shift.", "With r²SCAN+rVV10, VASP also relaxed the states that are stable or nearly so in a larger supercell, of 96 atoms whose images lie 15.0 Å apart, and corrected them likewise. That changed their energies by +0.21 eV at +1, +0.10 eV at 0 and +0.04 eV at −1. In that cell they and the perfect crystal were last relaxed with four k-points in place of one, which by itself changed their energies by up to 0.03 eV. The results include those changes, while the structures and the relaxation that follows a capture are the first cell's. Any other charge takes the change of the nearest one that was repeated. Counting from the valence-band top, the first cell alone gave (+1/−1) at 0.54 eV.", "The level (+1/−1) takes more than one electron at once (negative U), and there the charge 0 lies 0.28 eV higher.", "At a charge of −1, it has 2 Al at 2.40 Å and 2 Ga at 2.80 to 2.83 Å. At a charge of +1, it has 1 Al at 2.23 Å and 1 Sb at 2.55 Å, and one Sb atom has moved 0.9 Å away from it.", "These energies put the crystal 4 meV per atom above its competing phases of other formulas, which is within the functional's error, so it is taken as level with them, which narrows the chemical potentials' range or fixes them. From its element at 0 K, whatever else that would form, it costs 2.31 eV less.", "At a charge of 0 the defect can capture an electron from the conduction-band bottom, which frees 0.92 eV. Its luminescence isn't settled, since in one parabola the forces would account for under half of the relaxation within the cell (as where a bond forms or breaks, or more rarely where one k-point sets the two states' unlike orientations apart in energy). The atoms then move, by 16.3 amu^½ Å in mass-weighted distance. Any error in HSE06's gap passes into these energies. This capture is at the level (0/−1), 0.18 eV above the valence-band top and 0.92 eV below the conduction-band bottom. That isn't among the levels above, since the state at a charge of 0 misses being stable by 0.28 eV where it comes nearest. In that state, with one unpaired electron and 53% of the atoms' spin on one Sb, it has 1 Al at 2.19 Å, and one Sb atom has moved 1.2 Å away from it.", "Cl₂ is taken as no richer than at 1000 K and 1 bar, and all else is at 0 K.", "The chemical potentials rest on energies at 0 K in r²SCAN+rVV10, by our DFT code, of the elements, the host and any competing phases, each relaxed within its symmetry and searched for lower magnetic states in small cells. Those phases were picked from lists of known and predicted crystals by earlier calculations and learned potentials' estimates, so one may have been missed. Unmeasured cells that seem to be only the host with a little of the guest weren't counted."], "on HSE06": ["Our DFT code then relaxed the perfect cell and three of the defect's structures in HSE06, on the same lattice but without dispersion forces. The perfect cell's atoms moved by up to 0.01 Å, which gained 0.00 eV, and the defect's structures were given the same moves beforehand. The valence-band top and the gap of 1.09 eV are HSE06's by our DFT code for the crystal's own cell, whose atoms were relaxed likewise, but on a k-mesh and with its symmetry kept. That hardly changed the gap.", "At each structure's end our DFT code searched for a lower electronic state, with the net spin free. The atoms were held in that search, so it can miss a state that is lower only once they have moved. For the states that count it found none more than 0.03 eV lower.", "With r²SCAN+rVV10, VASP also relaxed the states that are stable or nearly so in a larger supercell, of 96 atoms whose images lie 15.0 Å apart, and corrected them likewise. That changed their energies by +0.21 eV at +1, +0.10 eV at 0 and +0.04 eV at −1. In that cell they and the perfect crystal were last relaxed with four k-points in place of one, which by itself changed their energies by up to 0.03 eV. HSE06 wasn't run in that cell, and its energies at those charges are given the same changes. Any other charge takes the change of the nearest one that was repeated.", "As the Fermi level rises through the gap, the defect's charge goes from +1 to −1. (+1/−1) lies 0.41 eV above the valence-band top and 0.68 eV below the conduction-band bottom. It takes more than one electron at once (negative U), and there the charge 0 lies 0.28 eV higher.", "Counting from the valence-band top, the study from r²SCAN+rVV10's energies, in the same gap, has (+1/−1) at 0.46 eV.", "At a charge of −1, it has 2 Al at 2.40 Å and 2 Ga at 2.82 Å. At a charge of +1, it has 1 Al at 2.23 Å and 1 Sb at 2.52 Å, and one Sb atom has moved 0.9 Å away from it.", "The defect's own relaxation in HSE06 gained 0.02 eV at +1, 0.01 eV at 0 and 0.00 eV at −1."], "on DD-RSH-CAM": ["Our DFT code then relaxed the perfect cell and three of the defect's structures in DD-RSH-CAM, on the same lattice but without dispersion forces. The perfect cell's atoms moved by up to 0.02 Å, which gained 0.02 eV, and the defect's structures were given the same moves beforehand. The valence-band top and the gap of 1.16 eV are DD-RSH-CAM's by our DFT code for the crystal's own cell, whose atoms were relaxed likewise, but on a k-mesh and with its symmetry kept. That narrowed the gap by 0.01 eV. DD-RSH-CAM's share of exact exchange falls from 100% at short range to 8% at long range, which is the inverse of the crystal's electronic permittivity, and is half way between at 0.4 Å.", "At each structure's end our DFT code searched for a lower electronic state, with the net spin free. The atoms were held in that search, so it can miss a state that is lower only once they have moved. For the states that count it found none more than 0.03 eV lower.", "With r²SCAN+rVV10, VASP also relaxed the states that are stable or nearly so in a larger supercell, of 96 atoms whose images lie 15.0 Å apart, and corrected them likewise. That changed their energies by +0.21 eV at +1, +0.10 eV at 0 and +0.04 eV at −1. In that cell they and the perfect crystal were last relaxed with four k-points in place of one, which by itself changed their energies by up to 0.03 eV. DD-RSH-CAM wasn't run in that cell, and its energies at those charges are given the same changes. Any other charge takes the change of the nearest one that was repeated.", "As the Fermi level rises through the gap, the defect's charge goes from +1 to −1. (+1/−1) lies 0.41 eV above the valence-band top and 0.75 eV below the conduction-band bottom. It takes more than one electron at once (negative U), and there the charge 0 lies 0.31 eV higher.", "Counting from the valence-band top, the study from r²SCAN+rVV10's energies, in HSE06's gap of 1.1 eV, has (+1/−1) at 0.46 eV. That puts (+1/−1) 0.63 eV below HSE06's conduction-band bottom.", "At a charge of −1, it has 2 Al at 2.40 Å and 2 Ga at 2.81 Å. At a charge of +1, it has 1 Al at 2.22 Å and 1 Sb at 2.52 Å, and one Sb atom has moved 0.9 Å away from it.", "The defect's own relaxation in DD-RSH-CAM gained 0.01 eV at +1, 0.01 eV at 0 and 0.00 eV at −1."]}, "run_times": ["HSE06 single point, with a search for lower states, in our DFT code (48 atoms): 224 s on 8 vCPUs (AMD EPYC).", "HSE06 relaxation, with a search for lower states, in our DFT code, 4 runs (48 to 49 atoms): 255 to 614 s each on 8 vCPUs (AMD EPYC, Intel Xeon).", "HSE06 band edges of the host in our DFT code, 2 runs (4 atoms): 9 to 11 s each on 16 vCPUs (AMD EPYC).", "HSE06 relaxation of the host's own cell in our DFT code (4 atoms): 20 s on 8 vCPUs (Intel Xeon).", "DD-RSH-CAM single point, with a search for lower states, in our DFT code (48 atoms): 309 s on 8 vCPUs (AMD EPYC).", "DD-RSH-CAM relaxation, with a search for lower states, in our DFT code, 4 runs (48 to 49 atoms): 219 to 541 s each on 8 vCPUs (AMD EPYC, Intel Xeon).", "DD-RSH-CAM band edges of the host in our DFT code, 2 runs (4 atoms): 13 to 17 s each on 16 vCPUs (AMD EPYC).", "DD-RSH-CAM relaxation of the host's own cell in our DFT code (4 atoms): 11 s on 8 vCPUs (AMD EPYC).", "HSE06 single point of a reference in our DFT code (2 atoms): 5 s on 8 vCPUs (AMD EPYC).", "r²SCAN+rVV10 single point, with a search for lower states, in our DFT code, 3 runs (48 to 49 atoms): 29 to 51 s each on 8 vCPUs (AMD EPYC).", "r²SCAN+rVV10 single point of a reference in our DFT code (2 atoms): 5 s on 8 vCPUs (Intel Xeon)."]}